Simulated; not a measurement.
{"material": "Y₂C on diamond(111)", "family": "contacts to diamond", "design": {"semiconductor": "diamond", "face": "(111)", "contact": "Y2C", "termination": null}, "name": "Y₂C on diamond(111)", "semiconductor": "diamond", "semiconductor_face": "(111)", "contact": "Y2C", "contact_structure": "relaxed from COD 1531888", "contact_space_group": "R-3m", "spin": "none, so any magnetic order is left out", "terminating_element": null, "segregated_element": null, "method": "Periodic cells of alternating semiconductor and contact, each with two interfaces and its own orientation of the contact, which takes the strain. The learned potential PET-MAD chose each cell's endings and arrangement. Our DFT code then relaxed all but the semiconductor's middle in r²SCAN (PAW, 480 eV). A barrier joins r²SCAN's Fermi level to the bulk's HSE06 band edges through the electrostatic potential in that middle, with spin–orbit coupling in the valence edge. It and the interface energy are means of the cell's two interfaces. The interface energy is against the bulk semiconductor and the strained contact, whose strain energy is the learned potential's, at the chemical potentials given, which are in the middle of any range that is left free, and against the pure element for any added atoms. That with no reservoir has each cell at the potentials that favour it least, of those that the two crystals allow. A relaxation has settled once its forces are under 0.12 eV/Å and the next step promises under 0.03 eV, or once they are under 0.35 eV/Å and two steps have gained under 0.03 eV.", "check_against_measurements": {"summary": "This method failed its comparison with measurements on such contacts. Against published hole barriers of 38 contacts on bare or terminated diamond, it was 0.62 eV off (root mean square), and 0.31 eV too high on average. The difference between two contacts or terminations was 0.66 eV off, which ties with the 0.67 eV of predicting none. Compounds and interface energies are unchecked. That comparison came before terminated faces were made to keep their order, and a rerun of most of those cases was no better. The calculated gap is 5.30 eV, against a measured 5.47 (as quoted by Baumann and Nemanich, Journal of Applied Physics 83, 2072, 1998). So these values are this method's, and aren't known to be a real contact's.", "properties": {}}, "notes": ["every interface is clean and at 0 K; the search lets the outer 3 to 4 Å of each crystal mix, which for a reactive metal can take up most or all of the contact, as that may be only 11 Å thick", "the search is short and can miss the lowest arrangement, and the barriers have no image lowering or band bending", "the k-mesh is shifted to leave out the zone's centre, so states at a band's very edge aren't sampled; a negative barrier means that the Fermi level lies in the band, and its size is rough", "VASP supplied the band edges' small steps from the k-mesh to the true extrema, and the spin–orbit shift"], "caution": "Some of these results are doubtful; see the notes after them.", "electron_barrier_eV": 3.83, "hole_barrier_eV": 1.46, "hse06_band_gap_eV": 5.3, "interface_energy_J_per_m2": 2.45, "interface_energy_with_no_reservoir_J_per_m2": 2.45, "values_are": "means over the cells", "cells_without_a_result": 0, "barrier_standard_error_eV": 0.1, "barrier_standard_error_is": "from these cells' scatter", "chemical_potentials_against_the_elements_eV": {"C": 0.0, "Y": -0.71}, "cells": [{"contact_face": "(0001)", "contact_strains_percent": [4.4, 4.4], "area_angstrom2": 49.4, "formula": "C192Y24", "electron_barrier_eV": 3.67, "hole_barrier_eV": 1.63, "interface_energy_J_per_m2": 2.38, "k_mesh": [4, 4, 1], "largest_force_eV_per_angstrom": 0.174, "relaxation_settled": true, "thickest_mixed_layer_angstrom": 0.0, "contact_atoms": 36, "contact_atoms_over_3.6_angstrom_from_the_semiconductors": 28, "structure_from_the_learned_potential": {"lattice_angstrom": [[7.553, 0.0, 0.0], [-3.777, 6.541, 0.0], [-1.871, 1.088, 38.337]], "species": ["Y", "Y", "Y", "Y", "C", "C", "C", "C", "Y", "Y", "Y", "Y", "C", "C", "C", "C", "C", "C", "C", "C", "C", "C", "C", "C", "C", "C", "C", "C", "C", "C", "C", "C", "C", "C", "C", "C", "C", "C", "C", "C", "C", "C", "C", "C", "C", "C", "C", "C", "C", "C", "C", "C", "C", "C", "C", "C", "C", "C", "C", "C", "C", "C", "C", "C", "C", "C", "C", "C", "C", "C", "C", "C", "C", "C", "C", "C", "C", "C", "C", "C", "C", "C", "C", "C", "C", "C", "C", "C", "C", "C", "C", "C", "C", "C", "C", "C", "C", "C", "C", "C", "C", "C", "C", "C", "C", "C", "C", "C", "C", "C", "C", "C", "C", "C", "C", "C", "C", "C", "C", "C", "C", "C", "C", "C", "C", "C", "C", "C", "C", "C", "C", "C", "C", "C", "C", "C", "C", "C", "C", "C", "C", "C", "C", "C", "C", "C", "C", "C", "C", "C", "C", "C", "C", "C", "C", "C", "C", "C", "C", "C", "C", "C", "C", "C", "C", "C", "C", "C", "C", "C", "C", "C", "C", "C", "C", "C", "C", "C", "C", "C", "C", "C", "C", "C", "C", "C", "C", "C", "C", "C", "C", "C", "Y", "Y", "Y", "Y", "C", "C", "C", "C", "Y", "Y", "Y", "Y", "Y", "Y", "Y", "Y", "C", "C", "C", "C", "Y", "Y", "Y", "Y"], "cartesian_positions_angstrom": [[1.254, 3.629, -15.294], [6.907, 0.367, -15.257], [5.032, 3.613, -15.257], [3.156, 0.367, -15.256], [5.031, 1.447, -14.149], [1.256, 1.441, -14.159], [-0.64, 4.721, -14.159], [3.149, 4.722, -14.161], [3.032, 2.604, -12.605], [1.254, 5.688, -12.606], [-0.525, 2.604, -12.602], [-2.526, 5.811, -12.565], [2.502, 4.364, -10.569], [-0.008, 4.363, -10.566], [1.246, 2.19, -10.564], [2.524, 0.016, -10.554], [5.023, 4.342, -10.555], [7.52, 0.016, -10.559], [5.021, 0.022, -10.465], [3.776, 2.177, -10.46], [6.268, 2.178, -10.461], [-1.27, 5.092, -10.104], [1.247, 0.73, -10.102], [3.765, 5.092, -10.104], [2.503, 2.915, -10.067], [1.249, 5.09, -10.068], [-0.009, 2.913, -10.067], [3.766, 0.731, -10.041], [5.023, 2.909, -10.043], [6.28, 0.731, -10.044], [-1.271, 5.093, -8.476], [3.768, 5.092, -8.477], [1.251, 0.732, -8.474], [1.249, 5.083, -8.464], [2.498, 2.914, -8.463], [-0.004, 2.914, -8.466], [5.026, 2.92, -8.453], [6.291, 0.729, -8.452], [3.756, 0.727, -8.45], [-2.53, 5.819, -7.978], [-1.268, 3.642, -7.968], [2.504, 1.458, -7.962], [3.764, 3.641, -7.969], [-0.006, 1.457, -7.966], [2.51, 5.816, -7.97], [1.246, 3.638, -7.963], [-0.014, 5.815, -7.967], [5.022, 1.458, -7.96], [-2.522, 5.813, -6.423], [-1.262, 3.638, -6.42], [2.509, 1.457, -6.414], [0.001, 1.457, -6.417], [5.03, 1.453, -6.418], [2.511, 5.813, -6.421], [-0.003, 5.813, -6.42], [3.77, 3.638, -6.42], [1.253, 3.634, -6.418], [-2.524, 4.362, -5.906], [-0.005, -0.001, -5.914], [2.512, -0.0, -5.912], [5.03, -0.0, -5.904], [3.771, 2.183, -5.909], [6.29, 2.182, -5.91], [-0.004, 4.363, -5.905], [1.254, 2.184, -5.896], [2.511, 4.362, -5.909], [3.774, 2.184, -4.369], [-1.26, 6.544, -4.369], [1.259, 6.543, -4.364], [-3.778, 6.543, -4.373], [-2.518, 4.359, -4.366], [1.254, 2.184, -4.357], [-0.003, 4.363, -4.366], [-1.259, 2.181, -4.371], [2.517, 4.363, -4.371], [5.035, 2.904, -3.851], [3.775, 5.089, -3.852], [6.294, 0.729, -3.851], [-0.007, 2.911, -3.847], [-1.262, 5.091, -3.849], [1.256, 0.727, -3.85], [2.517, 2.911, -3.85], [1.257, 5.089, -3.851], [3.776, 0.731, -3.852], [5.036, 2.907, -2.313], [3.777, 5.088, -2.313], [6.294, 0.727, -2.313], [0.0, 2.907, -2.313], [-1.259, 5.088, -2.313], [1.259, 0.727, -2.313], [2.518, 2.907, -2.313], [1.259, 5.088, -2.313], [3.777, 0.727, -2.313], [-1.259, 3.634, -1.799], [-2.518, 5.814, -1.799], [0.0, 1.454, -1.799], [1.259, 3.634, -1.799], [0.0, 5.814, -1.799], [2.518, 1.454, -1.799], [3.777, 3.634, -1.799], [2.518, 5.814, -1.799], [5.036, 1.454, -1.799], [-1.259, 3.634, -0.257], [-2.518, 5.814, -0.257], [0.0, 1.454, -0.257], [1.259, 3.634, -0.257], [0.0, 5.814, -0.257], [2.518, 1.454, -0.257], [3.777, 3.634, -0.257], [2.518, 5.814, -0.257], [5.036, 1.454, -0.257], [0.0, 4.361, 0.257], [-1.259, 6.541, 0.257], [1.259, 2.18, 0.257], [2.518, 4.361, 0.257], [1.259, 6.541, 0.257], [3.777, 2.18, 0.257], [5.036, 4.361, 0.257], [0.0, 0.0, 0.257], [-1.259, 2.18, 0.257], [0.0, 4.361, 1.799], [-1.259, 6.541, 1.799], [1.259, 2.18, 1.799], [2.518, 4.361, 1.799], [1.259, 6.541, 1.799], [3.777, 2.18, 1.799], [5.036, 4.361, 1.799], [0.0, 0.0, 1.799], [-1.259, 2.18, 1.799], [1.259, 5.088, 2.313], [3.777, 0.727, 2.313], [2.518, 2.907, 2.313], [3.777, 5.088, 2.313], [6.294, 0.727, 2.313], [5.036, 2.907, 2.313], [-1.259, 5.088, 2.313], [1.259, 0.727, 2.313], [0.0, 2.907, 2.313], [1.26, 5.09, 3.848], [3.773, 0.73, 3.854], [2.518, 2.902, 3.85], [3.778, 5.089, 3.856], [6.296, 0.726, 3.847], [5.036, 2.909, 3.847], [-1.262, 5.085, 3.854], [1.261, 0.727, 3.851], [-0.002, 2.904, 3.854], [1.262, 3.634, 4.355], [3.777, 3.631, 4.359], [2.517, 5.818, 4.365], [5.038, 1.455, 4.358], [-1.261, 3.632, 4.358], [2.515, 1.453, 4.368], [-0.0, 5.815, 4.366], [0.001, 1.448, 4.363], [-2.516, 5.818, 4.367], [1.26, 3.639, 5.902], [3.78, 3.626, 5.908], [5.034, 1.454, 5.906], [2.523, 5.818, 5.913], [-1.265, 3.632, 5.904], [2.512, 1.448, 5.914], [-0.0, 1.447, 5.912], [-0.005, 5.816, 5.915], [-2.518, 5.815, 5.923], [2.531, 4.363, 6.397], [1.255, 2.178, 6.4], [-0.012, 4.363, 6.398], [5.039, 0.006, 6.408], [6.289, 2.176, 6.411], [3.779, 2.169, 6.412], [5.031, 4.361, 6.416], [-1.261, 6.539, 6.422], [3.78, 6.54, 6.424], [2.516, 4.362, 7.981], [0.002, 4.36, 7.981], [1.255, 2.185, 7.983], [5.036, 0.003, 8.007], [3.776, 2.173, 8.008], [6.291, 2.177, 8.009], [5.034, 4.356, 8.037], [7.556, 0.0, 8.04], [2.516, 0.006, 8.039], [0.011, 2.916, 8.404], [1.258, 5.07, 8.403], [2.502, 2.916, 8.4], [3.757, 5.078, 8.494], [1.258, 0.748, 8.496], [-1.242, 5.079, 8.487], [3.782, 0.724, 8.507], [6.29, 0.725, 8.505], [5.033, 2.896, 8.505], [-2.516, 5.811, 10.51], [-0.735, 2.483, 10.549], [1.261, 5.939, 10.549], [3.253, 2.482, 10.549], [5.038, 3.642, 12.097], [6.93, 0.36, 12.1], [3.142, 0.358, 12.1], [1.262, 3.634, 12.092], [3.136, 4.716, 13.198], [-0.615, 4.715, 13.199], [1.26, 1.467, 13.198], [5.036, 1.452, 13.233], [5.039, 3.629, 16.832], [6.925, 0.362, 16.834], [1.262, 3.632, 16.838], [3.153, 0.362, 16.832], [3.148, 4.724, 18.148], [5.036, 1.452, 18.145], [-0.629, 4.723, 18.152], [1.259, 1.452, 18.148], [-0.626, 2.544, 19.458], [-2.512, 5.811, 19.456], [3.151, 2.541, 19.451], [1.26, 5.811, 19.458]]}, "structure_relaxed_in_r2scan": {"lattice_angstrom": [[7.553, 0.0, 0.0], [-3.777, 6.541, 0.0], [-2.0, 1.134, 38.083]], "species": ["Y", "Y", "Y", "Y", "C", "C", "C", "C", "Y", "Y", "Y", "Y", "C", "C", "C", "C", "C", "C", "C", "C", "C", "C", "C", "C", "C", "C", "C", "C", "C", "C", "C", "C", "C", "C", "C", "C", "C", "C", "C", "C", "C", "C", "C", "C", "C", "C", "C", "C", "C", "C", "C", "C", "C", "C", "C", "C", "C", "C", "C", "C", "C", "C", "C", "C", "C", "C", "C", "C", "C", "C", "C", "C", "C", "C", "C", "C", "C", "C", "C", "C", "C", "C", "C", "C", "C", "C", "C", "C", "C", "C", "C", "C", "C", "C", "C", "C", "C", "C", "C", "C", "C", "C", "C", "C", "C", "C", "C", "C", "C", "C", "C", "C", "C", "C", "C", "C", "C", "C", "C", "C", "C", "C", "C", "C", "C", "C", "C", "C", "C", "C", "C", "C", "C", "C", "C", "C", "C", "C", "C", "C", "C", "C", "C", "C", "C", "C", "C", "C", "C", "C", "C", "C", "C", "C", "C", "C", "C", "C", "C", "C", "C", "C", "C", "C", "C", "C", "C", "C", "C", "C", "C", "C", "C", "C", "C", "C", "C", "C", "C", "C", "C", "C", "C", "C", "C", "C", "C", "C", "C", "C", "C", "C", "Y", "Y", "Y", "Y", "C", "C", "C", "C", "Y", "Y", "Y", "Y", "Y", "Y", "Y", "Y", "C", "C", "C", "C", "Y", "Y", "Y", "Y"], "cartesian_positions_angstrom": [[1.265, 3.624, -15.272], [6.908, 0.366, -15.199], [5.04, 3.603, -15.194], [3.171, 0.365, -15.195], [5.026, 1.452, -14.015], [1.252, 1.456, -14.1], [-0.635, 4.721, -14.103], [3.136, 4.719, -14.101], [3.041, 2.6, -12.582], [1.257, 5.686, -12.58], [-0.524, 2.601, -12.579], [-2.519, 5.811, -12.541], [2.514, 4.36, -10.554], [-0.001, 4.361, -10.553], [1.255, 2.182, -10.553], [2.535, 0.009, -10.544], [5.032, 4.34, -10.544], [7.535, 0.011, -10.538], [5.031, 0.014, -10.422], [3.786, 2.175, -10.423], [6.28, 2.174, -10.419], [-1.257, 5.084, -10.099], [1.258, 0.733, -10.1], [3.768, 5.086, -10.1], [2.507, 2.911, -10.066], [1.258, 5.08, -10.068], [0.005, 2.912, -10.068], [3.775, 0.729, -10.066], [5.034, 2.906, -10.065], [6.29, 0.727, -10.074], [-1.262, 5.089, -8.485], [3.776, 5.088, -8.484], [1.257, 0.727, -8.484], [1.256, 5.085, -8.467], [2.511, 2.91, -8.468], [0.001, 2.909, -8.467], [5.033, 2.912, -8.453], [6.295, 0.727, -8.451], [3.77, 0.725, -8.453], [-2.52, 5.816, -7.991], [-1.26, 3.637, -7.978], [2.514, 1.454, -7.977], [3.774, 3.636, -7.976], [0.0, 1.453, -7.976], [2.518, 5.814, -7.979], [1.256, 3.635, -7.977], [-0.004, 5.814, -7.977], [5.033, 1.454, -7.967], [-2.518, 5.815, -6.432], [-1.261, 3.64, -6.423], [2.511, 1.454, -6.422], [0.002, 1.452, -6.42], [5.036, 1.455, -6.415], [2.519, 5.812, -6.423], [-0.004, 5.81, -6.422], [3.774, 3.638, -6.421], [1.258, 3.636, -6.421], [-2.52, 4.365, -5.912], [0.001, -0.003, -5.914], [2.515, -0.001, -5.915], [5.034, -0.002, -5.916], [3.772, 2.182, -5.916], [6.297, 2.184, -5.914], [-0.001, 4.359, -5.909], [1.256, 2.183, -5.91], [2.517, 4.362, -5.909], [3.775, 2.18, -4.372], [-1.258, 6.543, -4.369], [1.258, 6.541, -4.371], [-3.779, 6.542, -4.368], [-2.518, 4.359, -4.366], [1.259, 2.18, -4.366], [-0.001, 4.362, -4.365], [-1.259, 2.181, -4.37], [2.518, 4.362, -4.365], [5.034, 2.905, -3.856], [3.777, 5.089, -3.856], [6.292, 0.728, -3.856], [-0.001, 2.907, -3.855], [-1.261, 5.09, -3.855], [1.258, 0.725, -3.855], [2.518, 2.907, -3.855], [1.258, 5.089, -3.855], [3.778, 0.728, -3.856], [5.036, 2.907, -2.313], [3.777, 5.088, -2.313], [6.294, 0.727, -2.313], [0.0, 2.907, -2.313], [-1.259, 5.088, -2.313], [1.259, 0.727, -2.313], [2.518, 2.907, -2.313], [1.259, 5.088, -2.313], [3.777, 0.727, -2.313], [-1.259, 3.634, -1.799], [-2.518, 5.814, -1.799], [0.0, 1.454, -1.799], [1.259, 3.634, -1.799], [0.0, 5.814, -1.799], [2.518, 1.454, -1.799], [3.777, 3.634, -1.799], [2.518, 5.814, -1.799], [5.036, 1.454, -1.799], [-1.259, 3.634, -0.257], [-2.518, 5.814, -0.257], [0.0, 1.454, -0.257], [1.259, 3.634, -0.257], [0.0, 5.814, -0.257], [2.518, 1.454, -0.257], [3.777, 3.634, -0.257], [2.518, 5.814, -0.257], [5.036, 1.454, -0.257], [0.0, 4.361, 0.257], [-1.259, 6.541, 0.257], [1.259, 2.18, 0.257], [2.518, 4.361, 0.257], [1.259, 6.541, 0.257], [3.777, 2.18, 0.257], [5.036, 4.361, 0.257], [0.0, 0.0, 0.257], [-1.259, 2.18, 0.257], [0.0, 4.361, 1.799], [-1.259, 6.541, 1.799], [1.259, 2.18, 1.799], [2.518, 4.361, 1.799], [1.259, 6.541, 1.799], [3.777, 2.18, 1.799], [5.036, 4.361, 1.799], [0.0, 0.0, 1.799], [-1.259, 2.18, 1.799], [1.259, 5.088, 2.313], [3.777, 0.727, 2.313], [2.518, 2.907, 2.313], [3.777, 5.088, 2.313], [6.294, 0.727, 2.313], [5.036, 2.907, 2.313], [-1.259, 5.088, 2.313], [1.259, 0.727, 2.313], [0.0, 2.907, 2.313], [1.259, 5.088, 3.859], [3.775, 0.727, 3.857], [2.518, 2.905, 3.858], [3.78, 5.09, 3.858], [6.297, 0.726, 3.857], [5.035, 2.908, 3.857], [-1.262, 5.09, 3.858], [1.259, 0.725, 3.858], [0.002, 2.905, 3.858], [1.26, 3.633, 4.367], [3.777, 3.635, 4.365], [2.521, 5.815, 4.367], [5.037, 1.452, 4.362], [-1.259, 3.635, 4.362], [2.517, 1.451, 4.37], [-0.002, 5.815, 4.366], [0.001, 1.451, 4.371], [-2.518, 5.816, 4.376], [1.259, 3.634, 5.919], [3.782, 3.634, 5.921], [5.037, 1.453, 5.918], [2.52, 5.816, 5.923], [-1.261, 3.634, 5.919], [2.522, 1.45, 5.925], [-0.002, 1.451, 5.926], [-0.001, 5.816, 5.923], [-2.517, 5.812, 5.937], [2.525, 4.362, 6.398], [1.261, 2.174, 6.398], [-0.005, 4.363, 6.396], [5.037, 0.004, 6.413], [6.289, 2.179, 6.413], [3.784, 2.178, 6.414], [5.037, 4.36, 6.432], [-1.259, 6.539, 6.43], [3.779, 6.539, 6.431], [2.518, 4.358, 8.012], [0.004, 4.359, 8.019], [1.26, 2.182, 8.012], [5.036, 0.008, 8.014], [3.785, 2.175, 8.012], [6.289, 2.175, 8.014], [5.036, 4.355, 8.048], [7.552, 0.003, 8.046], [2.524, 0.001, 8.047], [0.013, 2.912, 8.366], [1.262, 5.074, 8.367], [2.508, 2.912, 8.371], [3.758, 5.078, 8.489], [1.261, 0.748, 8.49], [-1.24, 5.077, 8.482], [3.779, 0.726, 8.499], [6.296, 0.725, 8.5], [5.038, 2.905, 8.499], [-2.514, 5.813, 10.488], [-0.732, 2.479, 10.527], [1.264, 5.937, 10.527], [3.256, 2.481, 10.53], [5.046, 3.622, 12.05], [6.934, 0.357, 12.052], [3.162, 0.36, 12.05], [1.272, 3.626, 11.966], [3.128, 4.713, 13.144], [-0.609, 4.712, 13.149], [1.259, 1.476, 13.145], [5.035, 1.454, 13.222], [5.036, 3.632, 16.705], [6.921, 0.365, 16.707], [1.259, 3.634, 16.704], [3.149, 0.363, 16.705], [3.144, 4.728, 18.029], [5.033, 1.455, 18.031], [-0.635, 4.727, 18.028], [1.254, 1.455, 18.029], [-0.639, 2.55, 19.358], [-2.524, 5.818, 19.357], [3.138, 2.549, 19.359], [1.248, 5.819, 19.359]]}}, {"contact_face": "(01-12)", "contact_strains_percent": [4.4, 1.0], "area_angstrom2": 49.4, "formula": "C171Y20", "electron_barrier_eV": 3.95, "hole_barrier_eV": 1.35, "interface_energy_J_per_m2": 2.43, "rough_electron_barriers_at_the_semiconductors_upper_and_lower_faces_from_the_field_in_its_middle_eV": [4.03, 3.87], "k_mesh": [4, 4, 1], "largest_force_eV_per_angstrom": 0.248, "relaxation_settled": true, "thickest_mixed_layer_angstrom": 1.5, "contact_atoms": 28, "contact_atoms_over_3.6_angstrom_from_the_semiconductors": 15, "structure_from_the_learned_potential": {"lattice_angstrom": [[7.553, 0.0, 0.0], [-3.777, 6.541, 0.0], [-3.577, -0.136, 32.668]], "species": ["Y", "Y", "Y", "Y", "C", "C", "C", "Y", "Y", "Y", "Y", "C", "C", "C", "C", "C", "C", "C", "C", "C", "C", "C", "C", "C", "C", "C", "C", "C", "C", "C", "C", "C", "C", "C", "C", "C", "C", "C", "C", "C", "C", "C", "C", "C", "C", "C", "C", "C", "C", "C", "C", "C", "C", "C", "C", "C", "C", "C", "C", "C", "C", "C", "C", "C", "C", "C", "C", "C", "C", "C", "C", "C", "C", "C", "C", "C", "C", "C", "C", "C", "C", "C", "C", "C", "C", "C", "C", "C", "C", "C", "C", "C", "C", "C", "C", "C", "C", "C", "C", "C", "C", "C", "C", "C", "C", "C", "C", "C", "C", "C", "C", "C", "C", "C", "C", "C", "C", "C", "C", "C", "C", "C", "C", "C", "C", "C", "C", "C", "C", "C", "C", "C", "C", "C", "C", "C", "C", "C", "C", "C", "C", "C", "C", "C", "C", "C", "C", "C", "C", "C", "C", "C", "C", "C", "C", "C", "C", "C", "C", "C", "C", "C", "C", "C", "C", "C", "C", "C", "C", "C", "C", "C", "C", "Y", "Y", "Y", "Y", "C", "C", "Y", "Y", "Y", "Y", "C", "C", "Y", "Y", "Y", "Y", "C", "C"], "cartesian_positions_angstrom": [[4.535, 2.313, -13.356], [-0.982, 5.83, -13.355], [2.409, 5.889, -13.297], [0.642, 2.55, -13.24], [2.594, 1.422, -12.041], [0.699, 4.687, -12.054], [6.374, 1.43, -12.055], [4.557, 0.286, -10.526], [2.553, 3.687, -10.527], [0.61, 0.318, -10.53], [-1.119, 3.56, -10.524], [3.775, 5.085, -8.526], [-1.262, 5.098, -8.51], [5.016, 2.899, -8.519], [1.266, 5.087, -8.517], [0.012, 2.89, -8.498], [6.302, 0.715, -8.518], [1.279, 0.736, -8.401], [2.506, 2.882, -8.401], [3.759, 0.739, -8.413], [0.002, 5.818, -8.029], [-2.517, 5.81, -8.027], [3.772, 3.629, -8.031], [-1.262, 3.628, -8.025], [5.039, 1.448, -8.027], [2.518, 5.81, -8.031], [0.005, 1.447, -8.016], [1.254, 3.634, -8.014], [2.521, 1.45, -7.965], [-1.26, 3.632, -6.43], [0.003, 5.807, -6.419], [3.782, 3.633, -6.424], [2.52, 5.812, -6.431], [-0.004, 1.45, -6.417], [-2.518, 5.806, -6.417], [5.045, 1.454, -6.414], [1.253, 3.64, -6.41], [2.519, 1.452, -6.395], [1.263, 6.536, -5.922], [5.035, 4.357, -5.92], [2.523, 4.361, -5.922], [-0.006, 4.362, -5.915], [-1.254, 2.177, -5.916], [7.552, -0.005, -5.917], [3.781, 2.178, -5.914], [-1.256, 6.534, -5.915], [1.256, 2.178, -5.911], [-3.774, 6.538, -4.367], [0.002, 4.36, -4.366], [1.26, 6.543, -4.369], [-2.517, 4.361, -4.363], [2.519, 4.361, -4.37], [-1.26, 2.178, -4.365], [-1.258, 6.534, -4.366], [3.784, 2.18, -4.369], [1.261, 2.183, -4.367], [5.038, 2.905, -3.85], [3.774, 5.088, -3.851], [6.296, 0.723, -3.857], [-0.003, 2.906, -3.854], [-1.255, 5.082, -3.848], [1.26, 0.727, -3.855], [2.525, 2.905, -3.855], [1.26, 5.092, -3.857], [3.778, 0.727, -3.856], [5.036, 2.907, -2.313], [3.777, 5.088, -2.313], [6.294, 0.727, -2.313], [0.0, 2.907, -2.313], [-1.259, 5.088, -2.313], [1.259, 0.727, -2.313], [2.518, 2.907, -2.313], [1.259, 5.088, -2.313], [3.777, 0.727, -2.313], [-1.259, 3.634, -1.799], [-2.518, 5.814, -1.799], [0.0, 1.454, -1.799], [1.259, 3.634, -1.799], [0.0, 5.814, -1.799], [2.518, 1.454, -1.799], [3.777, 3.634, -1.799], [2.518, 5.814, -1.799], [5.036, 1.454, -1.799], [-1.259, 3.634, -0.257], [-2.518, 5.814, -0.257], [0.0, 1.454, -0.257], [1.259, 3.634, -0.257], [0.0, 5.814, -0.257], [2.518, 1.454, -0.257], [3.777, 3.634, -0.257], [2.518, 5.814, -0.257], [5.036, 1.454, -0.257], [0.0, 4.361, 0.257], [-1.259, 6.541, 0.257], [1.259, 2.18, 0.257], [2.518, 4.361, 0.257], [1.259, 6.541, 0.257], [3.777, 2.18, 0.257], [5.036, 4.361, 0.257], [0.0, 0.0, 0.257], [-1.259, 2.18, 0.257], [0.0, 4.361, 1.799], [-1.259, 6.541, 1.799], [1.259, 2.18, 1.799], [2.518, 4.361, 1.799], [1.259, 6.541, 1.799], [3.777, 2.18, 1.799], [5.036, 4.361, 1.799], [0.0, 0.0, 1.799], [-1.259, 2.18, 1.799], [1.259, 5.088, 2.313], [3.777, 0.727, 2.313], [2.518, 2.907, 2.313], [3.777, 5.088, 2.313], [6.294, 0.727, 2.313], [5.036, 2.907, 2.313], [-1.259, 5.088, 2.313], [1.259, 0.727, 2.313], [0.0, 2.907, 2.313], [1.265, 5.089, 3.857], [3.773, 0.725, 3.856], [2.514, 2.911, 3.848], [3.773, 5.092, 3.857], [6.294, 0.728, 3.857], [5.04, 2.91, 3.854], [-1.261, 5.092, 3.857], [1.261, 0.727, 3.85], [-0.004, 2.904, 3.852], [-2.522, 5.822, 4.369], [-1.254, 3.635, 4.367], [0.005, 5.813, 4.369], [5.034, 1.454, 4.365], [1.255, 3.631, 4.361], [0.005, 1.451, 4.362], [2.515, 1.461, 4.362], [3.772, 3.631, 4.363], [2.518, 5.821, 4.372], [-2.516, 5.825, 5.913], [0.003, 5.815, 5.916], [0.003, 1.452, 5.912], [3.771, 3.63, 5.909], [-1.258, 3.629, 5.907], [5.035, 1.453, 5.915], [2.515, 5.814, 5.919], [1.259, 3.634, 5.914], [2.514, 1.451, 5.915], [5.034, 4.364, 6.388], [3.77, 2.173, 6.416], [-0.002, 0.007, 6.418], [0.003, 4.358, 6.416], [-1.25, 2.173, 6.42], [2.524, 0.005, 6.42], [5.034, 0.004, 6.42], [2.512, 4.356, 6.419], [1.258, 2.182, 6.429], [-2.526, 4.363, 7.945], [5.029, 0.0, 7.996], [-0.006, 4.358, 8.01], [-3.777, 6.54, 8.018], [2.518, 4.361, 8.018], [-1.265, 2.182, 8.015], [3.769, 2.185, 8.019], [1.256, 2.18, 8.027], [2.512, -0.0, 8.019], [5.033, 2.934, 8.404], [3.794, 5.077, 8.41], [-1.285, 5.07, 8.401], [2.526, 2.916, 8.514], [6.275, 0.718, 8.51], [1.252, 5.102, 8.509], [1.256, 0.708, 8.513], [-0.018, 2.916, 8.511], [3.783, 0.723, 8.519], [-0.448, 5.487, 10.448], [5.079, 2.0, 10.453], [2.976, 5.54, 10.494], [1.21, 2.198, 10.558], [-0.609, 1.105, 12.035], [1.258, 4.315, 12.045], [1.405, 6.446, 13.303], [-0.494, 3.185, 13.327], [2.915, 3.385, 13.525], [1.034, 0.128, 13.501], [1.132, 2.223, 14.897], [3.049, 5.526, 14.879], [-0.65, 1.091, 16.24], [1.265, 4.35, 16.292], [4.642, 4.584, 16.496], [2.748, 1.309, 16.5], [2.926, 3.396, 17.633], [0.957, 0.17, 17.789]]}, "structure_relaxed_in_r2scan": {"lattice_angstrom": [[7.553, 0.0, 0.0], [-3.777, 6.541, 0.0], [-4.138, 0.214, 32.549]], "species": ["Y", "Y", "Y", "Y", "C", "C", "C", "Y", "Y", "Y", "Y", "C", "C", "C", "C", "C", "C", "C", "C", "C", "C", "C", "C", "C", "C", "C", "C", "C", "C", "C", "C", "C", "C", "C", "C", "C", "C", "C", "C", "C", "C", "C", "C", "C", "C", "C", "C", "C", "C", "C", "C", "C", "C", "C", "C", "C", "C", "C", "C", "C", "C", "C", "C", "C", "C", "C", "C", "C", "C", "C", "C", "C", "C", "C", "C", "C", "C", "C", "C", "C", "C", "C", "C", "C", "C", "C", "C", "C", "C", "C", "C", "C", "C", "C", "C", "C", "C", "C", "C", "C", "C", "C", "C", "C", "C", "C", "C", "C", "C", "C", "C", "C", "C", "C", "C", "C", "C", "C", "C", "C", "C", "C", "C", "C", "C", "C", "C", "C", "C", "C", "C", "C", "C", "C", "C", "C", "C", "C", "C", "C", "C", "C", "C", "C", "C", "C", "C", "C", "C", "C", "C", "C", "C", "C", "C", "C", "C", "C", "C", "C", "C", "C", "C", "C", "C", "C", "C", "C", "C", "C", "C", "C", "C", "Y", "Y", "Y", "Y", "C", "C", "Y", "Y", "Y", "Y", "C", "C", "Y", "Y", "Y", "Y", "C", "C"], "cartesian_positions_angstrom": [[5.094, 2.005, -13.27], [-0.452, 5.485, -13.272], [2.924, 5.581, -13.222], [1.139, 2.246, -13.188], [3.172, 1.076, -11.928], [1.269, 4.354, -11.932], [6.932, 1.084, -11.936], [5.03, 0.003, -10.407], [3.17, 3.271, -10.553], [1.272, -0.02, -10.551], [-0.658, 3.286, -10.492], [3.77, 5.091, -8.532], [-1.256, 5.089, -8.532], [5.035, 2.903, -8.532], [1.255, 5.073, -8.422], [0.023, 2.894, -8.393], [6.304, 0.738, -8.424], [1.256, 0.751, -8.409], [2.497, 2.896, -8.41], [3.761, 0.735, -8.411], [-0.005, 5.815, -8.034], [-2.52, 5.809, -8.04], [3.78, 3.637, -8.04], [-1.265, 3.636, -8.032], [5.031, 1.457, -8.034], [2.516, 5.816, -8.036], [0.0, 1.454, -7.969], [1.26, 3.633, -7.972], [2.512, 1.456, -7.977], [-1.264, 3.635, -6.43], [0.0, 5.809, -6.41], [3.782, 3.636, -6.431], [2.516, 5.814, -6.415], [-0.001, 1.446, -6.398], [-2.515, 5.809, -6.432], [5.039, 1.455, -6.412], [1.262, 3.636, -6.4], [2.519, 1.452, -6.397], [1.257, 6.542, -5.935], [5.035, 4.362, -5.931], [2.522, 4.362, -5.921], [-0.001, 4.356, -5.917], [-1.256, 2.18, -5.916], [7.554, -0.008, -5.92], [3.778, 2.18, -5.923], [-1.257, 6.539, -5.921], [1.258, 2.18, -5.9], [-3.773, 6.537, -4.368], [0.0, 4.363, -4.364], [1.259, 6.539, -4.374], [-2.517, 4.359, -4.367], [2.524, 4.36, -4.369], [-1.258, 2.179, -4.363], [-1.257, 6.538, -4.367], [3.779, 2.182, -4.369], [1.262, 2.178, -4.361], [5.037, 2.905, -3.857], [3.778, 5.087, -3.857], [6.295, 0.721, -3.859], [0.002, 2.908, -3.854], [-1.258, 5.087, -3.857], [1.261, 0.724, -3.854], [2.52, 2.907, -3.854], [1.264, 5.087, -3.859], [3.78, 0.726, -3.86], [5.036, 2.907, -2.313], [3.777, 5.088, -2.313], [6.294, 0.727, -2.313], [0.0, 2.907, -2.313], [-1.259, 5.088, -2.313], [1.259, 0.727, -2.313], [2.518, 2.907, -2.313], [1.259, 5.088, -2.313], [3.777, 0.727, -2.313], [-1.259, 3.634, -1.799], [-2.518, 5.814, -1.799], [0.0, 1.454, -1.799], [1.259, 3.634, -1.799], [0.0, 5.814, -1.799], [2.518, 1.454, -1.799], [3.777, 3.634, -1.799], [2.518, 5.814, -1.799], [5.036, 1.454, -1.799], [-1.259, 3.634, -0.257], [-2.518, 5.814, -0.257], [0.0, 1.454, -0.257], [1.259, 3.634, -0.257], [0.0, 5.814, -0.257], [2.518, 1.454, -0.257], [3.777, 3.634, -0.257], [2.518, 5.814, -0.257], [5.036, 1.454, -0.257], [0.0, 4.361, 0.257], [-1.259, 6.541, 0.257], [1.259, 2.18, 0.257], [2.518, 4.361, 0.257], [1.259, 6.541, 0.257], [3.777, 2.18, 0.257], [5.036, 4.361, 0.257], [0.0, 0.0, 0.257], [-1.259, 2.18, 0.257], [0.0, 4.361, 1.799], [-1.259, 6.541, 1.799], [1.259, 2.18, 1.799], [2.518, 4.361, 1.799], [1.259, 6.541, 1.799], [3.777, 2.18, 1.799], [5.036, 4.361, 1.799], [0.0, 0.0, 1.799], [-1.259, 2.18, 1.799], [1.259, 5.088, 2.313], [3.777, 0.727, 2.313], [2.518, 2.907, 2.313], [3.777, 5.088, 2.313], [6.294, 0.727, 2.313], [5.036, 2.907, 2.313], [-1.259, 5.088, 2.313], [1.259, 0.727, 2.313], [0.0, 2.907, 2.313], [1.261, 5.086, 3.857], [3.779, 0.721, 3.856], [2.519, 2.908, 3.857], [3.776, 5.085, 3.858], [6.293, 0.725, 3.857], [5.039, 2.904, 3.855], [-1.256, 5.088, 3.856], [1.262, 0.724, 3.858], [0.002, 2.906, 3.856], [-2.518, 5.813, 4.365], [-1.258, 3.634, 4.363], [0.002, 5.812, 4.37], [5.033, 1.452, 4.368], [1.261, 3.632, 4.371], [0.003, 1.45, 4.365], [2.521, 1.454, 4.365], [3.778, 3.63, 4.364], [2.52, 5.813, 4.369], [-2.516, 5.816, 5.92], [0.002, 5.814, 5.917], [0.002, 1.453, 5.92], [3.775, 3.629, 5.918], [-1.253, 3.631, 5.907], [5.036, 1.447, 5.914], [2.522, 5.813, 5.922], [1.265, 3.628, 5.926], [2.52, 1.453, 5.927], [5.033, 4.36, 6.386], [3.778, 2.174, 6.42], [0.001, 0.004, 6.418], [0.01, 4.358, 6.406], [-1.257, 2.174, 6.406], [2.522, 0.004, 6.419], [5.038, -0.004, 6.415], [2.517, 4.36, 6.419], [1.261, 2.174, 6.436], [-2.521, 4.364, 7.982], [5.034, 0.003, 7.983], [-0.003, 4.358, 7.979], [-3.775, 6.544, 8.03], [2.514, 4.358, 8.03], [-1.258, 2.186, 7.978], [3.771, 2.183, 8.024], [1.265, 2.179, 8.041], [2.511, 0.004, 8.024], [5.049, 2.931, 8.375], [3.793, 5.077, 8.393], [-1.272, 5.065, 8.375], [2.535, 2.916, 8.516], [6.273, 0.737, 8.49], [1.239, 5.104, 8.49], [1.26, 0.71, 8.514], [-0.027, 2.924, 8.466], [3.787, 0.72, 8.492], [-0.621, 5.652, 10.428], [4.861, 2.079, 10.429], [2.797, 5.656, 10.427], [0.987, 2.339, 10.516], [-0.812, 1.234, 12.037], [1.054, 4.444, 12.04], [1.212, 6.566, 13.301], [-0.681, 3.305, 13.31], [2.721, 3.518, 13.476], [0.837, 0.244, 13.468], [0.984, 2.331, 14.869], [2.888, 5.614, 14.846], [-0.748, 1.168, 16.24], [1.131, 4.434, 16.282], [4.53, 4.64, 16.434], [2.659, 1.395, 16.427], [2.798, 3.48, 17.684], [0.915, 0.2, 17.711]]}}, {"contact_face": "(01-12)", "contact_strains_percent": [4.4, 1.0], "area_angstrom2": 49.4, "formula": "C170Y20", "electron_barrier_eV": 4.04, "hole_barrier_eV": 1.25, "interface_energy_J_per_m2": 2.52, "k_mesh": [4, 4, 1], "largest_force_eV_per_angstrom": 0.231, "relaxation_settled": true, "thickest_mixed_layer_angstrom": 0.0, "contact_atoms": 28, "contact_atoms_over_3.6_angstrom_from_the_semiconductors": 20, "structure_from_the_learned_potential": {"lattice_angstrom": [[7.553, 0.0, 0.0], [-3.777, 6.541, 0.0], [-0.005, -2.121, 32.691]], "species": ["Y", "Y", "Y", "Y", "C", "C", "Y", "Y", "Y", "Y", "C", "C", "C", "C", "C", "C", "C", "C", "C", "C", "C", "C", "C", "C", "C", "C", "C", "C", "C", "C", "C", "C", "C", "C", "C", "C", "C", "C", "C", "C", "C", "C", "C", "C", "C", "C", "C", "C", "C", "C", "C", "C", "C", "C", "C", "C", "C", "C", "C", "C", "C", "C", "C", "C", "C", "C", "C", "C", "C", "C", "C", "C", "C", "C", "C", "C", "C", "C", "C", "C", "C", "C", "C", "C", "C", "C", "C", "C", "C", "C", "C", "C", "C", "C", "C", "C", "C", "C", "C", "C", "C", "C", "C", "C", "C", "C", "C", "C", "C", "C", "C", "C", "C", "C", "C", "C", "C", "C", "C", "C", "C", "C", "C", "C", "C", "C", "C", "C", "C", "C", "C", "C", "C", "C", "C", "C", "C", "C", "C", "C", "C", "C", "C", "C", "C", "C", "C", "C", "C", "C", "C", "C", "C", "C", "C", "C", "C", "C", "C", "C", "C", "C", "C", "C", "C", "C", "C", "C", "C", "C", "C", "C", "Y", "Y", "Y", "Y", "C", "C", "Y", "Y", "Y", "Y", "C", "C", "Y", "Y", "Y", "Y", "C", "C"], "cartesian_positions_angstrom": [[4.395, 4.95, -13.506], [0.646, 4.951, -13.506], [2.518, 2.107, -13.295], [6.294, 2.112, -13.288], [0.662, 3.064, -12.04], [4.373, 3.064, -12.041], [-1.26, 4.017, -10.506], [2.511, 4.086, -10.478], [4.566, 0.971, -10.474], [0.464, 0.969, -10.471], [3.794, 5.112, -8.522], [5.034, 2.899, -8.514], [1.243, 5.111, -8.52], [-0.002, 2.898, -8.513], [6.291, 0.732, -8.507], [2.516, 2.882, -8.461], [-1.256, 5.103, -8.437], [1.281, 0.732, -8.396], [3.753, 0.734, -8.396], [3.779, 3.641, -8.044], [1.253, 3.639, -8.04], [2.52, 5.82, -8.037], [-1.259, 3.625, -7.999], [-0.003, 1.459, -7.991], [-0.004, 5.821, -7.993], [-2.508, 5.818, -7.994], [5.037, 1.463, -7.992], [2.517, 1.458, -7.95], [3.77, 3.636, -6.428], [2.508, 5.816, -6.43], [-1.269, 3.625, -6.41], [1.256, 3.637, -6.422], [-0.008, 1.449, -6.405], [0.0, 5.802, -6.405], [5.042, 1.458, -6.407], [-2.53, 5.811, -6.406], [2.515, 1.459, -6.39], [2.514, 4.365, -5.93], [7.544, -0.009, -5.907], [1.253, 6.54, -5.913], [5.024, 4.36, -5.915], [-0.003, 4.352, -5.914], [1.253, 2.183, -5.906], [-1.257, 2.177, -5.905], [3.776, 2.186, -5.908], [-1.262, 6.536, -5.906], [1.257, 6.538, -4.368], [2.517, 4.356, -4.374], [3.77, 6.538, -4.36], [5.035, 4.352, -4.368], [1.254, 2.18, -4.363], [3.778, 2.183, -4.364], [6.291, 2.18, -4.361], [0.0, 4.354, -4.366], [-1.26, 6.536, -4.366], [5.034, 2.905, -3.849], [3.778, 5.08, -3.858], [6.287, 0.726, -3.854], [-0.001, 2.904, -3.853], [-1.26, 5.082, -3.856], [1.258, 0.724, -3.855], [2.515, 2.903, -3.856], [1.258, 5.084, -3.858], [3.775, 0.725, -3.856], [5.036, 2.907, -2.313], [3.777, 5.088, -2.313], [6.294, 0.727, -2.313], [0.0, 2.907, -2.313], [-1.259, 5.088, -2.313], [1.259, 0.727, -2.313], [2.518, 2.907, -2.313], [1.259, 5.088, -2.313], [3.777, 0.727, -2.313], [-1.259, 3.634, -1.799], [-2.518, 5.814, -1.799], [0.0, 1.454, -1.799], [1.259, 3.634, -1.799], [0.0, 5.814, -1.799], [2.518, 1.454, -1.799], [3.777, 3.634, -1.799], [2.518, 5.814, -1.799], [5.036, 1.454, -1.799], [-1.259, 3.634, -0.257], [-2.518, 5.814, -0.257], [0.0, 1.454, -0.257], [1.259, 3.634, -0.257], [0.0, 5.814, -0.257], [2.518, 1.454, -0.257], [3.777, 3.634, -0.257], [2.518, 5.814, -0.257], [5.036, 1.454, -0.257], [0.0, 4.361, 0.257], [-1.259, 6.541, 0.257], [1.259, 2.18, 0.257], [2.518, 4.361, 0.257], [1.259, 6.541, 0.257], [3.777, 2.18, 0.257], [5.036, 4.361, 0.257], [0.0, 0.0, 0.257], [-1.259, 2.18, 0.257], [0.0, 4.361, 1.799], [-1.259, 6.541, 1.799], [1.259, 2.18, 1.799], [2.518, 4.361, 1.799], [1.259, 6.541, 1.799], [3.777, 2.18, 1.799], [5.036, 4.361, 1.799], [0.0, 0.0, 1.799], [-1.259, 2.18, 1.799], [1.259, 5.088, 2.313], [3.777, 0.727, 2.313], [2.518, 2.907, 2.313], [3.777, 5.088, 2.313], [6.294, 0.727, 2.313], [5.036, 2.907, 2.313], [-1.259, 5.088, 2.313], [1.259, 0.727, 2.313], [0.0, 2.907, 2.313], [1.259, 5.089, 3.858], [3.779, 0.727, 3.852], [2.52, 2.904, 3.854], [3.779, 5.087, 3.857], [6.296, 0.723, 3.858], [5.04, 2.91, 3.855], [-1.264, 5.092, 3.852], [1.264, 0.73, 3.854], [0.004, 2.905, 3.854], [2.524, 1.452, 4.368], [0.002, 1.45, 4.364], [-1.253, 3.638, 4.368], [-2.519, 5.82, 4.372], [2.52, 5.812, 4.375], [3.776, 3.631, 4.367], [5.036, 1.454, 4.365], [1.264, 3.633, 4.364], [-0.003, 5.817, 4.362], [-1.249, 3.637, 5.906], [2.526, 1.457, 5.912], [-0.004, 1.45, 5.911], [3.767, 3.636, 5.912], [-0.002, 5.823, 5.908], [-2.526, 5.81, 5.918], [1.264, 3.625, 5.91], [5.037, 1.442, 5.914], [2.522, 5.815, 5.93], [0.017, 4.369, 6.399], [5.031, 4.356, 6.396], [6.292, 2.176, 6.405], [3.777, 2.178, 6.42], [2.513, 4.362, 6.428], [2.511, 0.011, 6.415], [1.26, 6.535, 6.432], [1.266, 2.165, 6.417], [7.554, 0.004, 6.43], [-0.006, 4.36, 7.963], [-2.52, 4.361, 7.961], [6.29, 2.189, 7.982], [2.511, -0.001, 8.01], [3.77, 2.177, 8.016], [1.256, 2.184, 8.012], [2.511, 4.349, 8.037], [5.027, 0.008, 8.041], [0.006, 0.004, 8.038], [-1.263, 5.062, 8.404], [-0.018, 2.924, 8.412], [5.042, 2.925, 8.409], [1.223, 5.074, 8.492], [3.802, 5.069, 8.492], [6.294, 0.757, 8.505], [2.514, 2.901, 8.525], [3.768, 0.722, 8.533], [1.258, 0.729, 8.533], [2.513, 5.69, 10.353], [-1.267, 5.879, 10.506], [4.309, 2.5, 10.543], [0.714, 2.498, 10.548], [-1.262, 3.664, 12.013], [2.515, 3.708, 12.021], [0.625, 4.606, 13.274], [4.404, 4.605, 13.276], [6.289, 1.759, 13.483], [2.514, 1.775, 13.485], [0.623, 2.727, 14.885], [4.4, 2.727, 14.885], [-1.261, 3.717, 16.217], [2.515, 3.72, 16.224], [4.401, 0.868, 16.447], [0.626, 0.868, 16.447], [2.511, 1.861, 17.773], [6.288, 1.863, 17.785]]}, "structure_relaxed_in_r2scan": {"lattice_angstrom": [[7.553, 0.0, 0.0], [-3.777, 6.541, 0.0], [0.012, -2.212, 32.626]], "species": ["Y", "Y", "Y", "Y", "C", "C", "Y", "Y", "Y", "Y", "C", "C", "C", "C", "C", "C", "C", "C", "C", "C", "C", "C", "C", "C", "C", "C", "C", "C", "C", "C", "C", "C", "C", "C", "C", "C", "C", "C", "C", "C", "C", "C", "C", "C", "C", "C", "C", "C", "C", "C", "C", "C", "C", "C", "C", "C", "C", "C", "C", "C", "C", "C", "C", "C", "C", "C", "C", "C", "C", "C", "C", "C", "C", "C", "C", "C", "C", "C", "C", "C", "C", "C", "C", "C", "C", "C", "C", "C", "C", "C", "C", "C", "C", "C", "C", "C", "C", "C", "C", "C", "C", "C", "C", "C", "C", "C", "C", "C", "C", "C", "C", "C", "C", "C", "C", "C", "C", "C", "C", "C", "C", "C", "C", "C", "C", "C", "C", "C", "C", "C", "C", "C", "C", "C", "C", "C", "C", "C", "C", "C", "C", "C", "C", "C", "C", "C", "C", "C", "C", "C", "C", "C", "C", "C", "C", "C", "C", "C", "C", "C", "C", "C", "C", "C", "C", "C", "C", "C", "C", "C", "C", "C", "Y", "Y", "Y", "Y", "C", "C", "Y", "Y", "Y", "Y", "C", "C", "Y", "Y", "Y", "Y", "C", "C"], "cartesian_positions_angstrom": [[4.412, 4.809, -13.469], [0.629, 4.81, -13.465], [2.511, 1.962, -13.281], [6.288, 1.966, -13.307], [0.647, 2.89, -12.047], [4.369, 2.887, -12.055], [-1.254, 3.869, -10.48], [2.53, 3.962, -10.446], [4.579, 0.86, -10.429], [0.456, 0.866, -10.438], [3.783, 5.098, -8.501], [5.025, 2.886, -8.503], [1.242, 5.098, -8.499], [-0.001, 2.886, -8.502], [6.291, 0.727, -8.493], [2.511, 2.874, -8.432], [-1.264, 5.109, -8.449], [1.282, 0.729, -8.372], [3.742, 0.731, -8.372], [3.776, 3.63, -8.033], [1.245, 3.631, -8.035], [2.512, 5.815, -8.043], [-1.265, 3.625, -8.016], [-0.008, 1.454, -7.985], [-0.01, 5.814, -8.017], [-2.52, 5.812, -8.015], [5.033, 1.452, -7.984], [2.512, 1.452, -7.951], [3.774, 3.634, -6.428], [2.511, 5.808, -6.428], [-1.266, 3.629, -6.428], [1.255, 3.639, -6.427], [-0.009, 1.451, -6.41], [0.0, 5.809, -6.411], [5.038, 1.454, -6.41], [-2.524, 5.812, -6.412], [2.51, 1.458, -6.391], [2.515, 4.359, -5.928], [7.545, -0.006, -5.92], [1.256, 6.538, -5.918], [5.028, 4.362, -5.925], [-0.006, 4.359, -5.927], [1.251, 2.185, -5.91], [-1.261, 2.179, -5.917], [3.771, 2.18, -5.911], [-1.262, 6.539, -5.909], [1.26, 6.538, -4.365], [2.517, 4.359, -4.369], [3.773, 6.54, -4.366], [5.033, 4.357, -4.368], [1.254, 2.182, -4.365], [3.776, 2.183, -4.365], [6.294, 2.181, -4.365], [-0.002, 4.359, -4.369], [-1.26, 6.539, -4.361], [5.034, 2.906, -3.855], [3.775, 5.087, -3.858], [6.292, 0.726, -3.856], [-0.002, 2.908, -3.855], [-1.262, 5.084, -3.858], [1.255, 0.727, -3.856], [2.514, 2.906, -3.855], [1.257, 5.085, -3.858], [3.777, 0.727, -3.857], [5.036, 2.907, -2.313], [3.777, 5.088, -2.313], [6.294, 0.727, -2.313], [0.0, 2.907, -2.313], [-1.259, 5.088, -2.313], [1.259, 0.727, -2.313], [2.518, 2.907, -2.313], [1.259, 5.088, -2.313], [3.777, 0.727, -2.313], [-1.259, 3.634, -1.799], [-2.518, 5.814, -1.799], [0.0, 1.454, -1.799], [1.259, 3.634, -1.799], [0.0, 5.814, -1.799], [2.518, 1.454, -1.799], [3.777, 3.634, -1.799], [2.518, 5.814, -1.799], [5.036, 1.454, -1.799], [-1.259, 3.634, -0.257], [-2.518, 5.814, -0.257], [0.0, 1.454, -0.257], [1.259, 3.634, -0.257], [0.0, 5.814, -0.257], [2.518, 1.454, -0.257], [3.777, 3.634, -0.257], [2.518, 5.814, -0.257], [5.036, 1.454, -0.257], [0.0, 4.361, 0.257], [-1.259, 6.541, 0.257], [1.259, 2.18, 0.257], [2.518, 4.361, 0.257], [1.259, 6.541, 0.257], [3.777, 2.18, 0.257], [5.036, 4.361, 0.257], [0.0, 0.0, 0.257], [-1.259, 2.18, 0.257], [0.0, 4.361, 1.799], [-1.259, 6.541, 1.799], [1.259, 2.18, 1.799], [2.518, 4.361, 1.799], [1.259, 6.541, 1.799], [3.777, 2.18, 1.799], [5.036, 4.361, 1.799], [0.0, 0.0, 1.799], [-1.259, 2.18, 1.799], [1.259, 5.088, 2.313], [3.777, 0.727, 2.313], [2.518, 2.907, 2.313], [3.777, 5.088, 2.313], [6.294, 0.727, 2.313], [5.036, 2.907, 2.313], [-1.259, 5.088, 2.313], [1.259, 0.727, 2.313], [0.0, 2.907, 2.313], [1.262, 5.086, 3.857], [3.776, 0.726, 3.856], [2.52, 2.904, 3.854], [3.777, 5.086, 3.858], [6.296, 0.724, 3.86], [5.035, 2.903, 3.856], [-1.257, 5.088, 3.857], [1.261, 0.725, 3.855], [0.004, 2.905, 3.856], [2.518, 1.453, 4.365], [0.004, 1.451, 4.366], [-1.258, 3.631, 4.36], [-2.518, 5.817, 4.365], [2.518, 5.813, 4.373], [3.774, 3.631, 4.365], [5.034, 1.45, 4.366], [1.265, 3.631, 4.364], [0.004, 5.818, 4.365], [-1.256, 3.63, 5.904], [2.521, 1.451, 5.921], [0.003, 1.45, 5.922], [3.776, 3.632, 5.915], [0.006, 5.815, 5.916], [-2.518, 5.814, 5.916], [1.264, 3.632, 5.915], [5.036, 1.448, 5.922], [2.523, 5.812, 5.931], [0.008, 4.36, 6.396], [5.032, 4.36, 6.397], [6.294, 2.172, 6.409], [3.773, 2.175, 6.422], [2.519, 4.361, 6.429], [2.52, 0.004, 6.412], [1.266, 6.539, 6.429], [1.267, 2.176, 6.421], [7.554, 0.0, 6.432], [0.0, 4.354, 7.966], [-2.51, 4.354, 7.965], [6.3, 2.18, 8.005], [2.522, 0.004, 8.006], [3.774, 2.175, 8.015], [1.27, 2.175, 8.015], [2.522, 4.35, 8.018], [5.036, 0.002, 8.039], [0.009, 0.001, 8.04], [-1.256, 5.062, 8.357], [-0.009, 2.924, 8.4], [5.053, 2.924, 8.4], [1.232, 5.073, 8.467], [3.81, 5.072, 8.465], [6.298, 0.745, 8.492], [2.521, 2.907, 8.515], [3.778, 0.717, 8.505], [1.265, 0.717, 8.506], [2.527, 5.542, 10.38], [-1.249, 5.789, 10.454], [4.34, 2.413, 10.489], [0.702, 2.417, 10.489], [-1.24, 3.6, 11.982], [2.54, 3.692, 12.052], [0.631, 4.536, 13.258], [4.431, 4.535, 13.259], [6.299, 1.689, 13.443], [2.516, 1.699, 13.435], [0.633, 2.62, 14.852], [4.431, 2.621, 14.862], [-1.245, 3.58, 16.208], [2.529, 3.582, 16.204], [4.4, 0.718, 16.389], [0.64, 0.717, 16.389], [2.518, 1.681, 17.724], [6.302, 1.671, 17.741]]}}, {"contact_face": "(0001)", "contact_strains_percent": [6.3, 6.3], "area_angstrom2": 38.4, "formula": "C135Y18", "electron_barrier_eV": 3.68, "hole_barrier_eV": 1.62, "interface_energy_J_per_m2": 2.47, "k_mesh": [6, 6, 1], "largest_force_eV_per_angstrom": 0.114, "relaxation_settled": true, "thickest_mixed_layer_angstrom": 0.0, "contact_atoms": 27, "contact_atoms_over_3.6_angstrom_from_the_semiconductors": 19, "structure_from_the_learned_potential": {"lattice_angstrom": [[-1.259, 6.541, 0.0], [-5.035, -4.361, 0.0], [0.738, 1.971, 36.189]], "species": ["Y", "Y", "Y", "C", "C", "C", "Y", "Y", "Y", "C", "C", "C", "C", "C", "C", "C", "C", "C", "C", "C", "C", "C", "C", "C", "C", "C", "C", "C", "C", "C", "C", "C", "C", "C", "C", "C", "C", "C", "C", "C", "C", "C", "C", "C", "C", "C", "C", "C", "C", "C", "C", "C", "C", "C", "C", "C", "C", "C", "C", "C", "C", "C", "C", "C", "C", "C", "C", "C", "C", "C", "C", "C", "C", "C", "C", "C", "C", "C", "C", "C", "C", "C", "C", "C", "C", "C", "C", "C", "C", "C", "C", "C", "C", "C", "C", "C", "C", "C", "C", "C", "C", "C", "C", "C", "C", "C", "C", "C", "C", "C", "C", "C", "C", "C", "C", "C", "C", "C", "C", "C", "C", "C", "C", "C", "C", "C", "C", "C", "C", "C", "C", "C", "C", "C", "C", "Y", "Y", "Y", "C", "C", "C", "Y", "Y", "Y", "Y", "Y", "Y", "C", "C", "C", "Y", "Y", "Y"], "cartesian_positions_angstrom": [[-3.394, 3.289, -13.203], [-0.818, 0.388, -13.174], [-4.637, -0.332, -13.164], [-2.526, -1.054, -12.115], [-1.294, 2.574, -12.113], [-5.038, 1.831, -12.085], [-2.862, 1.122, -10.56], [-1.837, 4.632, -10.546], [-4.157, -2.468, -10.485], [-1.255, 0.727, -8.515], [-2.522, 2.921, -8.511], [-2.517, -1.458, -8.511], [-5.044, -1.439, -8.475], [-5.029, 2.903, -8.446], [-3.789, 0.727, -8.434], [-1.24, 5.104, -8.399], [-2.516, 1.464, -8.026], [-1.256, -0.724, -8.029], [-5.039, -2.905, -8.027], [-3.78, -0.724, -8.024], [-3.775, 3.637, -8.02], [-1.253, 3.64, -8.017], [-5.029, 1.464, -7.992], [-3.774, -0.727, -6.414], [-2.513, 1.464, -6.418], [-3.774, 3.647, -6.414], [-5.038, -2.9, -6.415], [-1.266, -0.718, -6.411], [-1.264, 3.637, -6.408], [-5.031, 1.464, -6.398], [-2.519, 0.006, -5.917], [-2.518, 4.367, -5.915], [-5.034, 0.004, -5.913], [-3.778, -2.176, -5.919], [-5.038, -4.354, -5.913], [-3.774, 2.192, -5.912], [-1.258, 2.186, -5.914], [-3.777, -2.18, -4.368], [-2.519, 0.002, -4.365], [-1.258, 6.543, -4.364], [-2.516, 4.363, -4.366], [-3.771, 2.181, -4.361], [-5.036, -0.001, -4.364], [-1.258, 2.182, -4.362], [-5.033, -1.452, -3.85], [-1.259, 5.089, -3.856], [-3.776, 0.725, -3.853], [-5.034, 2.909, -3.852], [-1.258, 0.726, -3.853], [-2.515, 2.911, -3.848], [-2.516, -1.453, -3.854], [-5.036, -1.454, -2.313], [-1.259, 5.088, -2.313], [-3.777, 0.727, -2.313], [-5.036, 2.907, -2.313], [-1.259, 0.727, -2.313], [-2.518, 2.907, -2.313], [-2.518, -1.454, -2.313], [-3.777, -0.727, -1.799], [-5.036, 1.454, -1.799], [-2.518, 1.454, -1.799], [-3.777, 3.634, -1.799], [-5.036, -2.907, -1.799], [-1.259, 3.634, -1.799], [-1.259, -0.727, -1.799], [-3.777, -0.727, -0.257], [-5.036, 1.454, -0.257], [-2.518, 1.454, -0.257], [-3.777, 3.634, -0.257], [-5.036, -2.907, -0.257], [-1.259, 3.634, -0.257], [-1.259, -0.727, -0.257], [-2.518, 0.0, 0.257], [-3.777, 2.18, 0.257], [-1.259, 2.18, 0.257], [-2.518, 4.361, 0.257], [-3.777, -2.18, 0.257], [-5.036, 0.0, 0.257], [-1.259, 6.541, 0.257], [-2.518, 0.0, 1.799], [-3.777, 2.18, 1.799], [-1.259, 2.18, 1.799], [-2.518, 4.361, 1.799], [-3.777, -2.18, 1.799], [-5.036, 0.0, 1.799], [-1.259, 6.541, 1.799], [-1.259, 0.727, 2.313], [-2.518, 2.907, 2.313], [-5.036, -1.454, 2.313], [-1.259, 5.088, 2.313], [-2.518, -1.454, 2.313], [-3.777, 0.727, 2.313], [-5.036, 2.907, 2.313], [-1.262, 0.725, 3.854], [-2.52, 2.908, 3.853], [-5.037, -1.453, 3.851], [-1.26, 5.086, 3.853], [-2.523, -1.456, 3.853], [-3.78, 0.728, 3.851], [-5.039, 2.906, 3.853], [-1.263, -0.731, 4.368], [-3.78, -0.725, 4.363], [-2.519, 1.454, 4.364], [-5.036, 1.451, 4.366], [-1.26, 3.634, 4.366], [-3.78, 3.632, 4.366], [-5.039, -2.906, 4.362], [-1.266, -0.73, 5.918], [-3.782, -0.73, 5.912], [-5.038, 1.451, 5.914], [-2.522, 1.452, 5.914], [-1.264, 3.635, 5.918], [-3.782, 3.629, 5.916], [-5.041, -2.903, 5.912], [-6.293, 2.179, 6.402], [-2.531, -0.001, 6.41], [-3.778, 2.176, 6.414], [-1.266, 2.189, 6.414], [-5.034, -0.004, 6.418], [-2.528, 4.353, 6.417], [-3.781, -2.179, 6.416], [-6.298, 2.176, 7.99], [-2.522, -0.002, 8.013], [-3.784, 2.182, 8.017], [-2.525, 4.361, 8.021], [-5.036, 0.003, 8.022], [-3.788, -2.178, 8.025], [-1.265, 2.177, 8.025], [-1.248, 0.716, 8.394], [-1.274, 5.094, 8.434], [-5.05, 2.893, 8.444], [-2.519, -1.444, 8.468], [-3.777, 0.736, 8.506], [-2.529, 2.899, 8.507], [-5.045, -1.459, 8.509], [-4.201, 3.818, 10.484], [-1.926, 0.996, 10.551], [-5.474, 0.138, 10.56], [-5.959, 2.372, 12.086], [-3.441, -0.501, 12.106], [-2.164, 3.112, 12.11], [-2.593, 5.297, 13.161], [-5.097, -2.008, 13.172], [-3.87, 1.675, 13.2], [-5.977, 2.378, 16.823], [-3.458, -0.531, 16.818], [-2.201, 3.102, 16.817], [-2.623, 5.286, 18.112], [-5.143, -1.981, 18.11], [-3.879, 1.649, 18.109], [-4.296, 3.829, 19.391], [-1.78, 0.919, 19.397], [-5.554, 0.192, 19.394]]}, "structure_relaxed_in_r2scan": {"lattice_angstrom": [[-1.259, 6.541, 0.0], [-5.035, -4.361, 0.0], [0.829, 2.026, 35.931]], "species": ["Y", "Y", "Y", "C", "C", "C", "Y", "Y", "Y", "C", "C", "C", "C", "C", "C", "C", "C", "C", "C", "C", "C", "C", "C", "C", "C", "C", "C", "C", "C", "C", "C", "C", "C", "C", "C", "C", "C", "C", "C", "C", "C", "C", "C", "C", "C", "C", "C", "C", "C", "C", "C", "C", "C", "C", "C", "C", "C", "C", "C", "C", "C", "C", "C", "C", "C", "C", "C", "C", "C", "C", "C", "C", "C", "C", "C", "C", "C", "C", "C", "C", "C", "C", "C", "C", "C", "C", "C", "C", "C", "C", "C", "C", "C", "C", "C", "C", "C", "C", "C", "C", "C", "C", "C", "C", "C", "C", "C", "C", "C", "C", "C", "C", "C", "C", "C", "C", "C", "C", "C", "C", "C", "C", "C", "C", "C", "C", "C", "C", "C", "C", "C", "C", "C", "C", "C", "Y", "Y", "Y", "C", "C", "C", "Y", "Y", "Y", "Y", "Y", "Y", "C", "C", "C", "Y", "Y", "Y"], "cartesian_positions_angstrom": [[-3.394, 3.208, -13.151], [-0.828, 0.288, -13.125], [-4.647, -0.395, -13.101], [-2.548, -1.143, -12.032], [-1.288, 2.497, -12.038], [-5.043, 1.789, -11.997], [-2.839, 1.025, -10.532], [-1.887, 4.535, -10.491], [-4.208, -2.564, -10.49], [-1.245, 0.725, -8.506], [-2.522, 2.909, -8.501], [-2.515, -1.457, -8.485], [-5.04, -1.439, -8.453], [-5.029, 2.896, -8.412], [-3.788, 0.728, -8.411], [-1.24, 5.102, -8.358], [-2.509, 1.457, -8.022], [-1.255, -0.723, -8.03], [-5.038, -2.906, -8.026], [-3.775, -0.723, -8.026], [-3.774, 3.632, -8.025], [-1.258, 3.631, -8.025], [-5.029, 1.456, -7.996], [-3.774, -0.73, -6.415], [-2.512, 1.455, -6.42], [-3.774, 3.637, -6.414], [-5.033, -2.904, -6.413], [-1.262, -0.724, -6.411], [-1.262, 3.633, -6.408], [-5.033, 1.456, -6.396], [-2.517, 0.0, -5.923], [-2.518, 4.362, -5.921], [-5.034, -0.002, -5.918], [-3.774, -2.18, -5.922], [-5.035, -4.36, -5.918], [-3.773, 2.182, -5.919], [-1.257, 2.18, -5.926], [-3.776, -2.181, -4.367], [-2.518, 0.001, -4.367], [-1.26, 6.543, -4.365], [-2.518, 4.362, -4.366], [-3.774, 2.181, -4.366], [-5.035, -0.001, -4.365], [-1.259, 2.18, -4.367], [-5.035, -1.455, -3.858], [-1.259, 5.088, -3.857], [-3.776, 0.727, -3.857], [-5.035, 2.908, -3.857], [-1.259, 0.727, -3.857], [-2.517, 2.907, -3.858], [-2.518, -1.453, -3.858], [-5.036, -1.454, -2.313], [-1.259, 5.088, -2.313], [-3.777, 0.727, -2.313], [-5.036, 2.907, -2.313], [-1.259, 0.727, -2.313], [-2.518, 2.907, -2.313], [-2.518, -1.454, -2.313], [-3.777, -0.727, -1.799], [-5.036, 1.454, -1.799], [-2.518, 1.454, -1.799], [-3.777, 3.634, -1.799], [-5.036, -2.907, -1.799], [-1.259, 3.634, -1.799], [-1.259, -0.727, -1.799], [-3.777, -0.727, -0.257], [-5.036, 1.454, -0.257], [-2.518, 1.454, -0.257], [-3.777, 3.634, -0.257], [-5.036, -2.907, -0.257], [-1.259, 3.634, -0.257], [-1.259, -0.727, -0.257], [-2.518, 0.0, 0.257], [-3.777, 2.18, 0.257], [-1.259, 2.18, 0.257], [-2.518, 4.361, 0.257], [-3.777, -2.18, 0.257], [-5.036, 0.0, 0.257], [-1.259, 6.541, 0.257], [-2.518, 0.0, 1.799], [-3.777, 2.18, 1.799], [-1.259, 2.18, 1.799], [-2.518, 4.361, 1.799], [-3.777, -2.18, 1.799], [-5.036, 0.0, 1.799], [-1.259, 6.541, 1.799], [-1.259, 0.727, 2.313], [-2.518, 2.907, 2.313], [-5.036, -1.454, 2.313], [-1.259, 5.088, 2.313], [-2.518, -1.454, 2.313], [-3.777, 0.727, 2.313], [-5.036, 2.907, 2.313], [-1.258, 0.728, 3.858], [-2.518, 2.909, 3.859], [-5.036, -1.452, 3.859], [-1.259, 5.088, 3.858], [-2.518, -1.453, 3.858], [-3.776, 0.728, 3.858], [-5.035, 2.908, 3.858], [-1.26, -0.726, 4.366], [-3.776, -0.726, 4.368], [-2.516, 1.455, 4.368], [-5.034, 1.453, 4.367], [-1.259, 3.635, 4.369], [-3.777, 3.634, 4.367], [-5.034, -2.905, 4.366], [-1.261, -0.726, 5.92], [-3.777, -0.724, 5.926], [-5.033, 1.454, 5.92], [-2.518, 1.457, 5.924], [-1.26, 3.636, 5.927], [-3.777, 3.635, 5.922], [-5.036, -2.904, 5.92], [-6.29, 2.182, 6.399], [-2.522, 0.004, 6.411], [-3.775, 2.182, 6.416], [-1.26, 2.185, 6.415], [-5.034, -0.001, 6.424], [-2.521, 4.358, 6.416], [-3.774, -2.177, 6.415], [-6.292, 2.18, 7.998], [-2.523, 0.002, 8.025], [-3.779, 2.181, 8.028], [-2.518, 4.366, 8.027], [-5.033, -0.001, 8.029], [-3.78, -2.172, 8.026], [-1.255, 2.182, 8.036], [-1.243, 0.719, 8.364], [-1.272, 5.102, 8.424], [-5.046, 2.901, 8.405], [-2.512, -1.438, 8.459], [-3.78, 0.735, 8.511], [-2.521, 2.906, 8.487], [-5.033, -1.464, 8.508], [-4.283, 3.799, 10.482], [-2.022, 0.966, 10.51], [-5.544, 0.053, 10.537], [-5.996, 2.329, 12.006], [-3.502, -0.553, 12.065], [-2.236, 3.079, 12.04], [-2.649, 5.269, 13.114], [-5.18, -2.049, 13.128], [-3.946, 1.626, 13.162], [-5.964, 2.347, 16.612], [-3.438, -0.56, 16.604], [-2.176, 3.072, 16.604], [-2.606, 5.259, 17.896], [-5.127, -2.006, 17.903], [-3.859, 1.618, 17.897], [-4.28, 3.803, 19.225], [-1.768, 0.893, 19.236], [-5.533, 0.163, 19.232]]}}], "notes_on_the_results": {"notes": ["in 1 of its 4 cells the two crystals have mixed, so the interface isn't abrupt: the barrier there is that of the mixed layer found, and not of the contact's own crystal and face, and the interface energy includes the heat of that reaction, as far as this thin cell and short search let it go"]}, "run_times": ["structure search with the learned potential PET-MAD, 5 runs (153 to 216 atoms): 772 to 1,570 s each on 16 vCPUs (AMD EPYC).", "r²SCAN relaxation in our DFT code, 4 runs (153 to 216 atoms): 156 to 344 s each on 16 vCPUs (AMD EPYC).", "r²SCAN single point in our DFT code (216 atoms): 426 s on 16 vCPUs (AMD EPYC).", "r²SCAN single point in our DFT code, 3 runs (153 to 191 atoms): 84 to 134 s each on 16 vCPUs (AMD EPYC)."]}